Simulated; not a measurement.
{"formula": "Mg0.754Ca0.246S", "space_group": "Fm-3m", "property": "random alloy", "of": {"alloy": "Mg1-xCaxS", "x": 0.246}, "method": {"name": "r²SCAN on a special quasirandom cell of 130 atoms, at 0 K and without the entropy of mixing; the gap is HSE06's without spin–orbit coupling, self-consistent on one k-point, plus what a dense mesh adds in the end members, and with degenerate band edges averaged", "program": "The DFT code, and icet 4.0 for the arrangement", "known_error": "In our tests on seven alloys with a gap and no moments, whose interaction parameters were between 0 and 0.25 eV, those lay 0.03 eV from measured or fitted values on average, usually above."}, "notes": ["The distances are means over each shared site's 6 nearest atoms.", "The formation energy is relative to hcp Mg, fcc Ca and orthorhombic S₈."], "structure": {"cell": {"a": 5.334}, "sites": [[{"Mg": 0.754, "Ca": 0.246}, "4a", 0, 0, 0], ["S", "4b", 0.5, 0.5, 0.5]], "relaxed_in": "r²SCAN", "starting_structure": "one between the relaxed MgS and CaS, both begun in the structure of MgS, which is a measured one from the Crystallography Open Database"}, "values": {"band_gap_eV": null, "end_members_gaps_in_this_structure_eV": {"MgS": 3.8, "CaS": 3.41}, "mixing_energy_meV_per_atom": 31.6, "interaction_parameter_eV_per_shared_site": 0.341, "formation_energy_eV_per_atom": -1.838, "density_g_per_cm3": 2.64, "volume_Å3_per_atom": 18.97, "volume_above_vegards_law_percent": 0.5, "mean_nearest_neighbour_distances_Å": {"Mg–S": 2.64, "Ca–S": 2.75}}, "ground_state": {"method": "r²SCAN", "program": "dft", "energy_above_hull_meV_per_atom": 32}, "notes_on_the_results": {"notes": ["Its gap in HSE06 has no value. Taken as they stand, this cell's levels give 4.07 eV, but that is 0.4 eV above the line between the end members' gaps, and so small a cell probably lacks the clusters that would narrow it.", "The structure is the supercell's average, in MgS's symmetry, and the atoms lie up to 0.19 Å from its sites. A learned potential took the relaxation's first steps, and DFT finished it."]}, "run_times": {"this_property": ["r²SCAN single point, 2 runs (2 atoms): 4 s (6×6×6 k-mesh, spin-polarised) and 5 s (1,024 k-points) on 4 vCPUs (Intel Xeon).", "r²SCAN relaxation (2 atoms, 6×6×6 k-mesh, 4 steps): 3 s on 4 vCPUs (Intel Xeon).", "r²SCAN single point with band energies, 3 runs (2 atoms, 6×6×6 k-mesh): from 3 s (bands at 18 k-points) to 4 s (bands at 68 k-points) on 4 vCPUs (Intel Xeon), summing to 10 s.", "The learned potential PET-MAD, first guess at the structure, which DFT may not use (2 atoms): 12 s on 4 vCPUs (Intel Xeon).", "r²SCAN single point, 4 runs (2 atoms): from 4 s (9×9×9 k-mesh) to 7 s (520 k-points) on 4 vCPUs (AMD EPYC), summing to 22 s.", "r²SCAN relaxation (2 atoms, 6×6×6 k-mesh, 4 steps): 6 s on 4 vCPUs (AMD EPYC).", "r²SCAN relaxation (130 atoms, 2×2×2 k-mesh, 4 steps): 91 s on 16 vCPUs (AMD EPYC).", "r²SCAN single point with band energies, 4 runs (2 atoms): from 4 s (6×6×6 k-mesh, bands at 5 k-points) to 6 s (6×6×6 k-mesh, bands at 52 k-points) on 4 vCPUs (AMD EPYC), summing to 18 s.", "r²SCAN single point with band energies (130 atoms, 1 k-point, bands at 4 k-points): 36 s on 16 vCPUs (AMD EPYC).", "The learned potential PET-MAD, relaxations of the shaken end members, with the choice of their supercell (130 atoms): 50 s on 4 vCPUs (AMD EPYC).", "HSE06 single point with band energies, 4 runs (2 atoms, bands at 2 k-points): from 5 s (5×5×5 k-mesh) to 8 s (65 k-points) on 16 vCPUs (AMD EPYC), summing to 24 s.", "icet and the learned potential PET-MAD, search for a special quasirandom structure, and its relaxation to start DFT from (130 atoms): 58 s on 4 vCPUs (AMD EPYC).", "r²SCAN+SOC single point with band energies, 2 runs (2 atoms, 65 k-points, bands at 2 k-points): 5 to 8 s each on 4 vCPUs (AMD EPYC).", "HSE06 single point with unfolded bands (130 atoms, 1 k-point, bands at 2 k-points): 16 min on 32 vCPUs (AMD EPYC).", "Together these used 9.6 vCPU-hours.", "Its runs, timed or not, include those on its pure end members."]}}